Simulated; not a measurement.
{"formula": "Ca2HfZrO6", "space_group": "P2_1/c", "property": "band gap", "method": {"name": "HSE06, without phonons or spin–orbit coupling, but for the values that name the coupling", "program": "dft"}, "notes": ["The change that spin–orbit coupling makes to the gap is from HSE06 made self-consistent with it."], "values": {"band_gap_eV": 5.86, "gap_type": "direct", "valence_top_at": "Γ", "conduction_bottom_at": "Γ", "least_direct_gap_eV": 5.86, "band_gap_with_spin_orbit_eV": 5.83, "least_direct_gap_with_spin_orbit_eV": 5.83}, "structure": {"cell": {"a": 5.567, "b": 5.753, "c": 9.737, "beta": 124.85}, "sites": [["Ca", "4e", 0.2367, 0.051, 0.7501], ["Hf", "2a", 0, 0, 0], ["Zr", "2d", 0.5, 0, 0.5], ["O", "4e", 0.1407, 0.2016, 0.4436], ["O", "4e", 0.2449, 0.6998, 0.444], ["O", "4e", 0.3549, 0.0401, 0.2489]], "relaxed_in": "r²SCAN", "starting_structure": "a calculated one from the Alexandria database"}, "ground_state": {"method": "r²SCAN", "program": "dft", "energy_above_hull_meV_per_atom": 0, "band_gap_eV": 4.77, "band_gap_with_spin_orbit_eV": 4.74, "magnetic_order": "none"}, "notes_on_the_results": {"on_the_method": {"known_error": "In our tests on crystals other than halides to which it gave 4 to 6 eV, HSE06 missed 14 measured band gaps by 0.4 eV on average, nearly always too narrow, and 28 edges of absorption by as much, either way."}}, "run_times": {"this_property": ["HSE06 single point with band energies (20 atoms, 24 k-points, bands at 6 k-points): 44 s on 16 vCPUs (AMD EPYC).", "HSE06 single point (20 atoms, 18 k-points): 10 s on 16 vCPUs (AMD EPYC).", "HSE06+SOC single point (20 atoms, 18 k-points): 1.8 min on 16 vCPUs (AMD EPYC).", "Together these used 43 vCPU-minutes."]}}